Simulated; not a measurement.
{"step": "Ni(tmeda)Cl2* → NiCl2* + tmeda*", "abbreviations": {"tmeda": "tetramethylethylenediamine, C6H16N2"}, "face": "Ni₂Al₃(10-11)", "about": "Part of a network of reactions for the thermal atomic layer deposition of Ni2Al3 on itself. The slab was cut from the crystal at rev-vdW-DF2's lattice (a = 4.023, c = 4.895 Å), and is 8.5 Å thick, with its lowest 56% of atoms held and Al outermost. In rev-vdW-DF2 it had the lowest surface energy of 27 endings of 9 low-index faces that aren't polar, each in its smallest cell, at chemical potentials midway between those of the film's equilibria with its two neighbouring solids. In rev-vdW-DF2's tests of this slab with Cl, CO and an adatom, a finer k-mesh than the energies' moved an energy of adsorption by up to 0.01 eV (0.9%), a wider cell (where the site was the same) by 0.01 eV (0.9%), and more held layers by 0.04 eV (2.9%), where the percentages are of those energies' mean size.", "method": "Plane-wave PAW DFT in our DFT code. rev-vdW-DF2 made the structures and vibrations, from starts that learned potentials proposed, and r²SCAN+rVV10, optB88-vdW and RPBE are single points on those structures. optB88-vdW is close kin to rev-vdW-DF2, so their agreement shows little, and RPBE has no dispersion, so it binds large fragments too weakly. A star marks what is adsorbed. Each fragment is alone in its cell on a clean face, where a film that grows is crowded and rough. Energies are electronic, with no zero-point energy unless they say so. The slab is Al96Ni48, with its lowest 80 atoms held, in a cell of 1.93 nm² by 27.5 Å, with a dipole correction. Its k-mesh is 2×2 shifted for structures and 3×3 for energies, which are extrapolated from a Gaussian smearing of 0.2 eV. Each energy had a search for lower electronic states. rev-vdW-DF2's also tested for a magnet, and the other methods have spin only where it found one. Wavenumbers are with the slab held still, so by the reduced mass the stretch of a bond to one of its atoms is too low, by up to about half where that atom is much the lighter. Reactants and products are each at their lowest found, and apart, from runs that aren't among those timed here. For a metal complex that any cycle doses, a whole silane, H2, O2, O3 and N2O, that is only among the forms in which it lands from the gas. Free molecules and solids were relaxed in rev-vdW-DF2 too, in cells and meshes of their own, and each method has one cutoff for them and the slab. Atoms count as bonded within 1.22 times the sum of their covalent radii plus 0.1 Å, and hollows of different stacking aren't told apart.", "search": "The learned potential PET-MAD began 32 scans, and refined the lowest, which it also tried at 24 other places. Another learned potential climbed from 32 copies of the lowest tops. DFT tried 2 of the lowest paths, and a lower one may exist. Moves between sites and conformers are taken to be faster than the step. One calculator jumped between all these structures, which is the likely cause of any warning on its trajectory's energy.", "known_errors": ["Against 15 barriers of small molecules on Ru, Rh, Ir and NiAl, derived from measurements (three are those of functionals that match molecular beams, one of them RPBE), the mean absolute error was 0.41 eV (46% of the mean size) in rev-vdW-DF2, 0.50 (55%) in r²SCAN+rVV10, 0.35 (39%) in optB88-vdW and 0.16 (18%) in RPBE. On average rev-vdW-DF2 put the 7 from the gas 0.56 eV (77%) too low, the 5 splittings on the surface 0.29 eV (31%) too low and the 3 recombinations 0.28 eV (22%) too high. In rev-vdW-DF2, 29 differences between them of over 0.2 eV (0.87 on average) were 58% off, and 86% had the right sign. So rev-vdW-DF2 missed our pass mark (0.2 eV and 25%, with differences under 50% off and 85% right in sign). RPBE met it. Trends between faces are barely tested. No measured case had a halogen, a precursor or a large ligand, or was on Mo or a silicide.", "In all 26 whole reactions that were checked against tabulated enthalpies (of metal halides, carbonyls and RuO₄), all four methods put the way from the gaseous precursor to the film too far uphill, by a mean 1.6 to 1.9 eV a molecule (47% to 57% of the mean size). Their spread doesn't show this error, and how it's shared among the steps is unknown.", "A random 162 steps were searched again on PET-MAD alone, about three times as hard and from another seed. In rev-vdW-DF2 its top was over 0.1 eV lower (about 14% of a typical barrier) in 24, and that much higher in 11. Only 10 of the lower ones were converged saddles that lead to the products, and those were at most 0.5 eV lower.", "As a test of the program alone, VASP made r²SCAN+rVV10 single points on the same structures for 1099 steps of smaller fragments without spin. Its barriers differed from our DFT code's by a mean 0.004 eV (0.6% of their mean size), and by at most 0.03."], "outcome": "On the lowest proposed path DFT found no saddle, and its products relaxed straight back to the reactants. The path may rise further, so the barrier is a lower bound for it. The top is no stationary point: DFT relaxed it with its reacting coordinates held where PET-MAD's path was highest, and with springs on any other bond within the adsorbate that was about to part.", "top_above_the_reactants_eV": {"rev-vdW-DF2": 0.37, "r²SCAN+rVV10": 0.41, "optB88-vdW": 0.36, "RPBE": 0.24, "range": "0.17 eV, 49% of their mean size (0.05 eV without RPBE)"}, "top_above_the_free_molecule_eV": {"rev-vdW-DF2": -4.54, "r²SCAN+rVV10": -4.06, "optB88-vdW": -4.67, "RPBE": -2.85, "range": "1.82 eV, 45% of their mean size (0.61 eV without RPBE)", "signs": "agree"}, "reaction_energy_eV": {"rev-vdW-DF2": -0.17, "r²SCAN+rVV10": -0.17, "optB88-vdW": -0.13, "RPBE": -0.37, "range": "0.24 eV, 114% of their mean size (0.04 eV without RPBE)", "signs": "agree"}, "rates": {"about": "By transition-state theory, at kT/h over the highest in free energy of the top and the two sides, with no tunnelling, diffusion or count of equivalent paths. Where two fragments meet, a constant is per site, and is to be multiplied by both coverages. The adsorbate's atoms vibrate harmonically on a rigid slab, with imaginary modes and those under 50 cm⁻¹ raised to that, which understates the entropy of what is loosely bound.", "°C": [200, 300, 400], "forward": {"rev-vdW-DF2_zero_point_change_to_the_top_eV": -0.04, "rev-vdW-DF2_prefactor_over_the_top_at_300_°C_per_s": "4.8e+12", "log10_rate_constant_per_s": {"rev-vdW-DF2": [9.1, 9.8, 10.2], "r²SCAN+rVV10": [8.7, 9.4, 9.9], "optB88-vdW": [9.2, 9.9, 10.3], "RPBE": [10.5, 10.9, 11.2], "range": [1.8, 1.5, 1.3], "range_without_RPBE": [0.5, 0.5, 0.4]}}, "backward": {"rev-vdW-DF2_zero_point_change_to_the_top_eV": -0.02, "rev-vdW-DF2_prefactor_over_the_top_at_300_°C_per_s": "4.5e+12", "log10_rate_constant_per_s": {"rev-vdW-DF2": [7.0, 8.0, 8.7], "r²SCAN+rVV10": [6.7, 7.7, 8.5], "optB88-vdW": [7.6, 8.5, 9.1], "RPBE": [6.4, 7.5, 8.3], "range": [1.2, 1.0, 0.8], "range_without_RPBE": [0.9, 0.8, 0.6]}}, "from_the_gas": {"about": "Of an ideal gas that is trapped at every collision, and then either leaves or takes this step, on 15 sites a nm².", "collisions_per_site_and_s_at_10_Pa": [5200.0, 4700.0, 4300.0], "log10_chance_per_collision": {"rev-vdW-DF2": [0.0, 0.0, 0.0], "r²SCAN+rVV10": [0.0, 0.0, 0.0], "optB88-vdW": [0.0, 0.0, 0.0], "RPBE": [0.0, 0.0, 0.0], "range": [0.0, 0.0, 0.0], "range_without_RPBE": [0.0, 0.0, 0.0]}}}, "in_rev-vdW-DF2": {"apart": {"Ni(tmeda)Cl2*": "Ni to 4 Al; N to 1 Al; Cl to 1 Al (×2)", "NiCl2*": "Ni to 4 Al; Cl to 1 Al (×2)", "tmeda*": "N to 1 Al (×2)"}, "along_the_path": {"before": {"eV_against_the_top_on_the_structures_mesh": -0.37, "parting_Ni1–N6_Å": 2.18, "bonded": "Ni to 4 Al; N to 1 Al; Cl to 1 Al (×2)"}, "top": {"eV_against_the_top_on_the_structures_mesh": 0.0, "parting_Ni1–N6_Å": 3.15, "bonded": "Ni to 4 Al; N to 1 Al; Cl to 1 Al (×2)"}}, "at_the_top": {"bonds_to_the_slab_Å": {"Ni1–Al(s)": [2.35, 2.38, 2.4, 2.42], "N17–Al(s)": [2.27], "Cl26–Al(s)": [2.37], "Cl27–Al(s)": [2.33]}, "own_bonds_Å": {"C2–N6": 1.47, "N6–C7": 1.46, "N6–C11": 1.46, "C11–C14": 1.52, "C14–N17": 1.5, "N17–C18": 1.48, "N17–C22": 1.49, "Ni1–Cl26": 2.35, "Ni1–Cl27": 2.4}, "bader_charge_e": -2.94, "bader_charges_e": {"Ni1": -1.29, "C2": 0.31, "N6": -0.95, "C7": 0.31, "C11": 0.33, "C14": 0.27, "N17": -1.08, "C18": 0.28, "C22": 0.27, "Cl26": -0.74, "Cl27": -0.76}, "work_function_eV": {"clean": 3.88, "with_it": 3.45}, "largest_move_of_a_slab_atom_Å": 0.32, "wavenumbers_cm-1": "34i 60 69 78 82 87 104 119 138 142 145 164 166 185 201 210 236 239 254 272 287 297 308 339 340 391 439 457 488 512 773 811 853 960 998 1012 1022 1048 1060 1074 1088 1122 1129 1158 1176 1216 1247 1254 1288 1323 1371 1381 1387 1403 1406 1415 1422 1422 1431 1434 1436 1443 1447 1450 1454 2799 2821 2834 2841 2872 2907 2913 2932 2957 2978 2987 3003 3009 3026 3028 3049", "structure_Å": "Ni1 0.00 0.00 1.47; C2 -1.52 0.82 4.42; H3 -1.00 -0.14 4.33; H4 -2.12 0.82 5.35; H5 -0.76 1.61 4.48; N6 -2.37 1.07 3.24; C7 -2.89 2.44 3.31; H8 -2.06 3.15 3.23; H9 -3.59 2.61 2.49; H10 -3.43 2.62 4.27; C11 -3.48 0.13 3.16; H12 -4.19 0.29 4.00; H13 -4.04 0.36 2.23; C14 -2.99 -1.31 3.14; H15 -2.80 -1.66 4.17; H16 -2.03 -1.36 2.58; N17 -3.93 -2.28 2.49; C18 -5.32 -2.07 2.96; H19 -5.95 -2.88 2.57; H20 -5.36 -2.09 4.06; H21 -5.71 -1.11 2.60; C22 -3.51 -3.63 2.96; H23 -4.14 -4.40 2.49; H24 -3.62 -3.69 4.06; H25 -2.46 -3.80 2.69; Cl26 1.03 1.87 2.45; Cl27 1.58 -1.55 2.42; Al(s) -1.05 -1.60 -0.01; Al(s) 1.11 1.63 0.09; Al(s) -1.56 1.04 0.06; Al(s) 1.62 -1.12 0.13; Al(s) -3.76 -2.23 0.22"}}, "notes": ["Whatever has over nine atoms other than H is in a wider cell than the rest. Each energy is taken against its own cell's clean slab."], "doubts": ["Some of these results are doubtful; see the notes after them."], "notes_on_the_results": {"doubts": ["Each method takes the free molecule at its own lowest spin, with 0 unpaired electrons in rev-vdW-DF2, but 2 in r²SCAN+rVV10 and 2 in RPBE. On the surface they all began from rev-vdW-DF2's spin, so one that favours another may bind it too weakly, by up to several tenths of an eV.", "On PET-MAD the molecule broke as it landed in 26 of 112 tries, so it probably also has a faster way to split than this one."]}, "run_times": ["a search for a fragment's poses with the learned potential PET-MAD (171 atoms): 2,058 s on 16 vCPUs (Intel Xeon).", "a search for a step's saddles with the learned potential PET-MAD (171 atoms): 3,202 s on 16 vCPUs (AMD EPYC).", "rev-vdW-DF2 search for a saddle and its ends in our DFT code, with the learned potential PET-MAD choosing the steps, 2 runs (171 atoms): 992 to 3,080 s each on 16 vCPUs (AMD EPYC, Intel Xeon).", "rev-vdW-DF2 relaxation of a slab in our DFT code (144 atoms): 128 s on 16 vCPUs (Intel Xeon).", "rev-vdW-DF2 single point on a slab in our DFT code, with a search for lower electronic states, 2 runs (144 atoms): 99 to 707 s each on 16 vCPUs (AMD EPYC, Intel Xeon).", "r²SCAN+rVV10 single point on a slab in our DFT code, with a search for lower electronic states, 2 runs (144 to 171 atoms): 380 to 1,040 s each on 16 vCPUs (Intel Xeon).", "optB88-vdW single point on a slab in our DFT code, with a search for lower electronic states, 2 runs (144 to 171 atoms): 102 to 160 s each on 16 vCPUs (AMD EPYC, Intel Xeon).", "RPBE single point on a slab in our DFT code, with a search for lower electronic states, 2 runs (144 to 171 atoms): 76 to 185 s each on 16 vCPUs (AMD EPYC, Intel Xeon).", "searches for saddles and their ends with a learned potential, and not DFT (171 atoms): 39 s on one shared H100.", "a run of our DFT code that needed more memory (171 atoms): 322 s on 16 vCPUs (AMD EPYC).", "rev-vdW-DF2 single point on a slab in our DFT code, with a search for lower electronic states (171 atoms): 480 s on 32 vCPUs (AMD EPYC).", "rev-vdW-DF2 force constants of an adsorbate by finite differences in our DFT code, 5 runs (171 atoms): 1,283 to 2,647 s each on 16 vCPUs (AMD EPYC, Intel Xeon)."]}